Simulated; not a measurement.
{"formula": "C10H8N2O8Se2V2", "space_group": "P-1", "property": "effective masses", "method": {"name": "r²SCAN+rVV10 without spin–orbit coupling or phonons, as the bare bands' conductivity masses, averaged over each edge's carriers at 300 K", "program": "The DFT code and BoltzTraP2 26.3.1"}, "notes": ["A carrier's mass is the harmonic mean over directions.", "The distance to the next band is the least at one k-point, among the states within 0.1 eV of the edge.", "The moments are held in their order, which a real crystal may have lost at 300 K. Another order, even of nearly the same energy, can halve or double a heavy mass.", "Values are capped at 50 mₑ. A heavier mass is only rough, and the interpolation's noise can make it far too light.", "The remaining notes are on the crystal's structure and ground state.", "Without a U, the gap in r²SCAN+rVV10 of a compound with moments on an open d shell can be several times too narrow.", "r²SCAN+rVV10 can choose the wrong magnetic order, or give one to a crystal that really has none."], "caution": "Some of these results are doubtful; see the notes after them.", "structure": {"cell": {"a": 7.048, "b": 10.835, "c": 10.909, "alpha": 115.17, "beta": 106.62, "gamma": 93.54}, "sites": [["N", "2i", 0.0134, 0.3064, 0.1138], ["N", "2i", 0.0319, 0.804, 0.5731], ["H", "2i", 0.0429, 0.4045, 0.5774], ["H", "2i", 0.1028, 0.8951, 0.9362], ["H", "2i", 0.1355, 1.0095, 0.7279], ["H", "2i", 0.1559, 0.5074, 0.1788], ["H", "2i", 0.2266, 0.0616, 0.178], ["H", "2i", 0.2843, 0.544, 0.528], ["H", "2i", 0.472, 0.9786, 0.8431], ["H", "2i", 0.4962, 0.4801, 0.2892], ["V", "2i", 0.2594, 0.1738, 0.5334], ["V", "2i", 0.2687, 0.6784, 0.0094], ["C", "2i", 0.035, 0.1839, 0.1137], ["C", "2i", 0.0738, 0.676, 0.5186], ["C", "2i", 0.1754, 0.9084, 0.6876], ["C", "2i", 0.1788, 0.4094, 0.1787], ["C", "2i", 0.2196, 0.16, 0.1753], ["C", "2i", 0.2567, 0.6483, 0.5776], ["C", "2i", 0.3637, 0.8894, 0.7508], ["C", "2i", 0.3693, 0.3933, 0.2418], ["C", "2i", 0.3931, 0.2659, 0.2399], ["C", "2i", 0.4077, 0.7571, 0.6962], ["O", "2i", 0.1631, 0.231, 0.6942], ["O", "2i", 0.1646, 0.7536, 0.1656], ["O", "2i", 0.1953, 0.9968, 0.3651], ["O", "2i", 0.1978, 0.4909, 0.8555], ["O", "2i", 0.3893, 0.2974, 0.5307], ["O", "2i", 0.4098, 0.79, 0.9969], ["O", "2i", 0.4725, 0.1036, 0.6363], ["O", "2i", 0.4723, 0.6144, 0.126], ["Se", "2i", 0.2858, 0.3509, 0.8697], ["Se", "2i", 0.2848, 0.8487, 0.3491]], "relaxed_in": "r²SCAN+rVV10", "starting_structure": "a measured one from the Crystallography Open Database"}, "values": {"electron_mass_mₑ": 13, "electron_masses_by_direction_mₑ": {"at 2° from [011]": 5.6, "at 2° from the normal to the bc plane": 21, "along [01−1]": "over 50"}, "electron_mass_within_layers_mₑ": 9.2, "electron_density_of_states_mass_mₑ": 6.2, "effective_density_of_conduction_states_at_300_K_per_cm3": 3.8e+20, "distance_to_the_next_conduction_band_of_its_spin_eV": 0.01, "hole_mass_mₑ": 34, "hole_masses_by_direction_mₑ": {"at 6° from a": 14, "at 11° from [111]": "over 50", "at 7° from [01−1]": "over 50"}, "hole_mass_within_layers_mₑ": 30, "hole_density_of_states_mass_mₑ": 11, "effective_density_of_valence_states_at_300_K_per_cm3": 8.8e+20, "distance_to_the_next_valence_band_of_its_spin_eV": 0.0}, "ground_state": {"method": "r²SCAN+rVV10", "program": "dft", "energy_above_hull_meV_per_atom": 292, "magnetic_order": "antiferromagnetic"}, "notes_on_the_results": {"notes": ["Electrons: 5.64 mₑ at 2° from [011], 21.0 at 2° from the normal to the bc plane and 92 along [01−1], with a harmonic mean of 12.7. Within the layers the mass runs from 5.64 mₑ along [011] to 25.7 at 29° from the normal to the bc plane, with a harmonic mean of 9.25. Their density-of-states mass, with all bands and valleys, is 6.17 mₑ. At the edge's own wavevector, the next band of its spin lies 0.09 eV higher. Among the states within 0.1 eV of the edge, that vertical distance falls to about 0.01 eV.", "Holes: 14.2 mₑ at 6° from a, 58 at 11° from [111] and 760 at 7° from [01−1], with a harmonic mean of 33.8. Within the layers the mass runs from 19.6 mₑ at 19° from [1−10] to 63 at 16° from the normal to the ab plane, with a harmonic mean of 29.9, or 28.2 with the heavier counted as 50. Their density-of-states mass, with all bands and valleys, is 10.8 mₑ. At the edge's own wavevector, the next band of its spin lies 0.01 eV lower. Among the states within 0.1 eV of the edge, that vertical distance falls to zero.", "The gap of these bands, 1.35 eV, is well under HSE06's, 3.07, but HSE06 can overstate the gaps of such compounds, so either may be the nearer.", "The magnetic cell is twice as large as the crystal's primitive cell. That folds the bands, so the next band can be the same one, brought from another wavevector."], "on_the_method": {"known_error": "We have no test on magnets or on bands as narrow as its electrons' and holes', whose masses depend strongly on the functional, and whose real carriers often hop as small polarons."}}, "run_times": {"this_property": ["r²SCAN+rVV10 single point with band energies, 6 runs (128 atoms, 48 k-points, spin-polarised): from 2.5 min (bands at 21 k-points) to 7.9 min (bands at 160 k-points) on 16 vCPUs (AMD EPYC), summing to 39 min.", "BoltzTraP2, band interpolation and Boltzmann transport (128 atoms, 16 bands, 115 irreducible k-points): 4 s on 4 vCPUs (AMD EPYC).", "Together these used 11 vCPU-hours."]}}